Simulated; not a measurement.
{"formula": "C15H12Br2N2O3", "space_group": "Cc", "property": "point defect", "of": {"defect": "O vacancy", "site": ["O", "4a", 0.4569, 0.2148, 0.6253]}, "method": {"name": "r²SCAN+rVV10 supercell at one k-point, searched from several starting structures in PBEsol, corrected for its size, and set against HSE06's band edges", "program": "VASP 6.6.1, with our DFT code for the band edges and the permittivity, and pydefect 0.10.1 for the correction", "known_error": "Seven anion vacancies' levels were 0.6 eV from measured ones on average; formation energies were 0.5 eV off for Schottky and Frenkel pairs, nearly all in halides, and a like calculation of neutral oxygen vacancies was 0.8 eV off."}, "notes": ["Charges from +2 to −2 were calculated, in a supercell of 136 atoms whose images lie 10.4 Å apart. There, at one mean-value k-point, away from Γ, VASP relaxed 15 defect structures with PBEsol, and then, with r²SCAN+rVV10, the best at each charge that the defect held. A relaxation stops, often at its first step in the second functional, once it is predicted to gain under 4 meV more in the first or 8 meV in the second, and that gain is counted. One that runs out of steps may have up to 50 meV left. The size correction (after Kumagai and Oba) uses a static permittivity of 3.3 to 4.9 by axis. Of three sites it is on the one that is lowest at a charge of 0, by 0.76 and 2.61 eV in PBEsol. Its other charges were started only there, and on another site its levels may differ.", "The remaining notes are on the crystal's structure and ground state.", "In a crystal of molecules, the gap in r²SCAN+rVV10 was typically 35 to 45% narrower than by G₀W₀ in our tests."], "caution": "Some of these results are doubtful; see the notes after them.", "structure": {"cell": {"a": 10.434, "b": 12.882, "c": 10.793, "beta": 94.83}, "sites": [["C", "4a", 0, 0.0243, 0], ["C", "4a", 0.0058, 0.1066, 0.0832], ["C", "4a", 0.0199, 0.2746, 0.2472], ["C", "4a", 0.1499, 0.3526, 0.8026], ["C", "4a", 0.159, 0.2643, 0.7308], ["C", "4a", 0.1933, 0.3483, 0.928], ["C", "4a", 0.2112, 0.1715, 0.7798], ["C", "4a", 0.2455, 0.2587, 0.981], ["C", "4a", 0.2547, 0.1694, 0.9079], ["C", "4a", 0.3034, 0.0744, 0.9658], ["C", "4a", 0.3543, 0.1817, 0.3686], ["C", "4a", 0.3984, 0.3662, 0.3418], ["C", "4a", 0.4019, 0.2815, 0.4232], ["C", "4a", 0.4452, 0.4626, 0.3792], ["C", "4a", 0.4552, 0.297, 0.5466], ["H", "4a", 0.0137, 0.3508, 0.2901], ["H", "4a", 0.0397, 0.0499, 0.531], ["H", "4a", 0.0529, 0.0959, 0.1754], ["H", "4a", 0.1205, 0.2526, 0.2431], ["H", "4a", 0.1064, 0.4226, 0.7625], ["H", "4a", 0.2531, 0.0299, 0.7626], ["H", "4a", 0.2774, 0.2542, 0.079], ["H", "4a", 0.3309, 0.0746, 0.0657], ["H", "4a", 0.3582, 0.3538, 0.2472], ["H", "4a", 0.3728, 0.1059, 0.5396], ["H", "4a", 0.4383, 0.4732, 0.8143], ["H", "4a", 0.4701, 0.2827, 0.8007], ["O", "4a", 0.2174, 0.0884, 0.7067], ["O", "4a", 0.3208, 0.1724, 0.2569], ["O", "4a", 0.4569, 0.2148, 0.6253], ["N", "4a", 0.3088, 0.0072, 0.397], ["N", "4a", 0.349, 0.0981, 0.4467], ["Br", "4a", 0.0904, 0.2657, 0.5631], ["Br", "4a", 0.1716, 0.4679, 0.027]], "relaxed_in": "r²SCAN+rVV10", "starting_structure": "a measured one from the Crystallography Open Database"}, "values": {"host_band_gap_eV": 3.19, "stable_charges": [0], "transition_levels": [], "formation_energy_with_fermi_level_at_valence_band_top_eV": {"0": -0.31}, "formation_energy_with_fermi_level_in_mid_gap_eV": -0.31, "growth_for_these_energies": {"chemical_potentials_from_elements_at_0_K_eV": {"O": -2.08}, "in_equilibrium_with": ["the phases into which the crystal would decompose, in its place", "elemental C", "solid CO₂ from the Materials Project", "solid H₂O from the Materials Project", "solid NH₄Br from the Materials Project"]}}, "ground_state": {"method": "r²SCAN+rVV10", "program": "our DFT code", "energy_above_hull_meV_per_atom": 325, "magnetic_order": "none"}, "notes_on_the_results": {"notes": ["Its formation energy is below zero at every Fermi level, so either the crystal takes up this defect in bulk, or a competing phase that would limit it isn't listed.", "Aligned by the mean electrostatic potential, HSE06's valence-band top lies 0.37 eV below r²SCAN+rVV10's, and its conduction-band bottom 0.36 eV above r²SCAN+rVV10's, whose gap is 2.45 eV with the supercell's settings. Unless it is said below, a deep level stays put while those edges move, so its depth changes by that edge's shift.", "The defect is neutral at every Fermi level, with no level in the gap.", "At a charge of 0, one H atom nearby moves 1.8 Å, into the empty site, and then has 1 C at 1.09 Å, while one other H atom moves 1.2 Å towards the site, and two C have formed a bond of 1.50 Å.", "By these energies the crystal can't form from Br₂, H₂, N₂ and O₂ at 1000 K and 1 bar (−1.08 eV for Br, −0.71 eV for H, −1.03 eV for N and −1.10 eV for O), so, of the growths that its competing phases allow, the one that needs the least of those gases is taken, whether or not it is the best. These energies put the crystal 325 meV per atom above its competing phases of other formulas, so it is taken as level with them, which narrows the chemical potentials' range or fixes them.", "No growth is in equilibrium with so unstable a crystal. Its own atoms' chemical potentials are on average 0.32 eV higher than those that are used, and one element's may be many times that, which would shift the formation energies, but not the levels.", "Only the nearest neighbours are listed, so longer bonds may be left out. HSE06 often makes so wide a gap too narrow, by a few tenths of an eV or, in the widest, by over 2 eV, so levels may lie further from one edge or both than is given, and one just inside the true gap may be missed. The edges' error also passes into the formation energies of charged states, and of those with a shallow or localised carrier.", "The remaining notes are on the crystal's structure and ground state.", "Its volume ends 6% smaller than in the measured structure from which it began. The calculation leaves out thermal and zero-point expansion."]}, "run_times": {"this_property": ["Our DFT code, r²SCAN single point, 2 runs (68 atoms): 25 s (18 k-points) and 53 s (63 k-points) on 16 vCPUs (Intel Xeon).", "Our DFT code, r²SCAN single point with band energies, 3 runs (68 atoms): from 22 s (18 k-points, bands at 12 k-points) to 48 s (18 k-points, bands at 52 k-points) on 16 vCPUs (Intel Xeon), summing to 98 s.", "Our DFT code, HSE06 single point with band energies (68 atoms, 18 k-points, bands at 1 k-point): 4.3 min on 32 vCPUs (Intel Xeon).", "Our DFT code, r²SCAN DFPT Γ-point phonons, permittivity and Born charges with their ground state (68 atoms, 30 k-points, further k-points of its own for the field's response): 17 min on 16 vCPUs (Intel Xeon).", "pydefect, finite-size charge corrections, 12 runs: 2 to 5 s each on 4 vCPUs, summing to 34 s.", "Its runs, timed or not, include those on the perfect crystal, and any on an element, but not those behind its hull of competing phases."]}}